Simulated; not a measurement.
{"material": "amorphous Ga₆₈In₂₅Zn₇ oxide", "nominal_atomic_percent": {"Ga": 27.59, "In": 10.14, "O": 59.43, "Zn": 2.84}, "how_its_cells_were_made": "The learned potential PET-MAD-S 1.6 cooled 6 melts of about 101 atoms (starting temperature 3000 to 3500 K) at 66 to 76 K/ps, with its pressure corrected to DFT's, to 45% of their starting temperature, and then to 300 K in a few ps. VASP, in r²SCAN+rVV10 without spin, then relaxed each glass's atoms and volume at 0 K. Springs kept the hot anions from pairing. So fast a quench leaves more disorder than a real glass has, and the composition may really crystallise or unmix.", "cell": "Number 2 of 6. One cell's values scatter about the glass's.", "atoms_in_the_cell": {"Ga": 28, "In": 10, "O": 60, "Zn": 3}, "structure": {"method": "A learned potential's quench, last relaxed in r²SCAN+rVV10 by our DFT code.", "cubic_cell_side_angstrom": 10.853, "positions_angstrom": {"Ga": [[4.83, 10.57, 9.17], [1.8, 0.24, 8.14], [3.38, 1.02, 0.41], [8.68, 5.39, 3.95], [8.16, 9.18, 1.56], [0.45, 5.24, 5.92], [0.27, 0.44, 5.21], [1.35, 3.39, 8.79], [4.25, 4.42, 7.72], [4.39, 7.13, 5.97], [4.96, 7.57, 8.77], [7.43, 9.74, 9.4], [6.78, 4.3, 1.88], [5.24, 2.93, 10.59], [9.85, 5.61, 8.5], [7.44, 8.04, 4.25], [6.93, 5.09, 9.52], [2.93, 8.61, 0.23], [0.27, 1.53, 10.76], [5.69, 4.94, 4.46], [4.03, 9.87, 6.28], [6.98, 3.29, 6.47], [2.49, 2.64, 5.93], [7.39, 6.06, 6.82], [2.37, 4.5, 0.74], [2.5, 1.92, 2.88], [8.42, 0.14, 4.0], [1.34, 8.25, 4.73]], "In": [[10.54, 8.85, 10.04], [10.79, 7.08, 1.92], [0.48, 10.38, 1.99], [3.84, 9.71, 3.26], [2.52, 5.26, 3.53], [9.7, 4.17, 0.53], [10.37, 2.83, 3.35], [5.49, 1.59, 3.94], [5.3, 6.86, 1.69], [10.35, 8.34, 7.15]], "O": [[9.53, 1.35, 4.84], [7.5, 4.71, 5.22], [0.5, 5.32, 1.0], [9.04, 7.16, 3.84], [6.41, 7.09, 5.55], [8.75, 5.32, 9.94], [3.96, 0.77, 2.31], [4.91, 8.53, 7.17], [3.76, 6.19, 7.52], [1.77, 9.58, 3.39], [6.46, 6.53, 8.43], [1.91, 4.28, 5.3], [9.39, 10.01, 2.74], [0.9, 1.23, 3.64], [4.08, 8.49, 1.66], [0.18, 7.01, 8.97], [6.75, 8.55, 2.59], [0.08, 9.5, 5.47], [3.62, 0.06, 7.69], [7.83, 9.67, 5.16], [6.93, 2.96, 0.55], [5.38, 4.01, 9.13], [7.69, 10.4, 0.26], [10.64, 3.09, 9.89], [6.57, 5.88, 3.04], [6.52, 0.04, 8.25], [4.19, 6.05, 4.49], [8.64, 4.34, 2.39], [9.16, 6.53, 7.01], [3.45, 7.39, 9.85], [7.19, 0.94, 2.91], [6.27, 5.49, 0.43], [9.81, 2.15, 1.41], [0.22, 4.49, 7.63], [7.7, 4.33, 7.77], [3.19, 10.25, 10.29], [3.19, 8.52, 5.26], [4.99, 10.49, 4.85], [5.0, 1.15, 10.3], [5.63, 3.53, 3.2], [2.9, 3.18, 7.63], [3.6, 2.98, 0.59], [10.45, 10.72, 0.08], [6.75, 1.68, 5.72], [5.26, 4.08, 6.2], [8.92, 9.03, 8.65], [2.25, 4.7, 9.74], [1.36, 1.2, 6.49], [1.16, 8.52, 0.78], [0.91, 7.02, 6.15], [9.31, 7.95, 0.78], [0.85, 9.58, 8.31], [1.67, 1.57, 9.37], [3.47, 2.1, 4.52], [1.72, 3.57, 2.48], [1.17, 6.85, 3.52], [1.67, 1.15, 1.19], [5.73, 8.96, 9.79], [10.21, 4.53, 4.58], [3.45, 5.68, 1.7]], "Zn": [[7.89, 1.31, 1.11], [2.05, 6.45, 8.87], [6.87, 10.71, 6.43]]}}, "density": {"method": "The volume that VASP's r²SCAN+rVV10 gave after the learned potential's quench.", "known_error": "It was 4% from the measured density (root mean square) in 45 oxide glasses and dense films.", "g_per_cm3": 5.53}, "thermal_conductivity": {"method": "Calculated by the harmonic theory of Allen and Feldman, in r²SCAN+rVV10 without spin, by our plane-wave PAW DFT code. That relaxed the cell's atoms again at its volume, to 0.003 eV/Å, and found its force constants by perturbation theory, at 500 eV and Γ. They were interpolated to 4×4×4 wavevectors, with the long-ranged forces of the Born charges. A mode's diffusivity sums its couplings to the others by the heat flux, and we gave that sum's delta function a Gaussian's standard deviation of 1.1 meV, which is four spacings of the lower half of the modes. The modes have Bose–Einstein statistics, and the structure is frozen at every temperature. Anharmonicity, the long free paths of sound waves, any electrons' heat and a film's interfaces are left out.", "known_error": "It usually reads low, and it failed its check on films. For about 55 bulk oxide glasses at room temperature, it gave a median 0.8 of the measured value, and 0.65 to 1.1 for eight in ten. About a quarter of those were measured as diffusivities, which we multiplied by our own heat capacities. For 19 oxide and nitride films the median was 0.8 too, but that range was 0.5 to 1.6, and it predicted the changes between one laboratory's films no better than assuming none. In–Zn and In–Ga–Zn oxides read 0.45 to 0.75, and no oxide of Hf or Zr could be checked. Other temperatures are nearly unchecked, and the cold values can be much lower still, as Si₃N₄'s was at 100 K.", "at_300_k_w_per_m_k": 0.779, "along_x_y_and_z_at_300_k_w_per_m_k": [0.723, 0.757, 0.859], "by_temperature_w_per_m_k": {"100 K": 0.437, "150 K": 0.575, "200 K": 0.668, "250 K": 0.733, "300 K": 0.779, "400 K": 0.837, "500 K": 0.869, "600 K": 0.889}}, "dielectric_response": {"method": "Perturbation theory in r²SCAN+rVV10 by our DFT code, on a shifted 2×2×2 mesh, with the ions' part from the harmonic modes at Γ. One soft mode can dominate that part in a cell.", "known_error": "These weren't themselves checked against measurements. In 356 oxide cells both constants were a median 2% above those of a method in VASP, whose static constant erred by about 25% against measured oxides. That one was 1.6 to 1.8 times too high for five of nine films with much La or Zr, and only 0.4 to 0.6 of the four highest measured constants, those of Nb₂O₅, SrTa₂O₆, LaLuO₃ and a bismuth borate.", "electronic_dielectric_constant": 3.73, "static_dielectric_constant": 11.0, "mean_born_charges_e": {"Ga": 2.91, "In": 3.19, "O": -2.0, "Zn": 2.18}}, "run_times": ["r²SCAN+rVV10 relaxation, perturbation theory with a field and Allen–Feldman sums in our DFT code (101 atoms): 594 s on 16 vCPUs (AMD EPYC)."]}